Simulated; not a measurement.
{"material": "Si₀.₅₃₁₂₅Ge₀.₄₆₈₇₅/Si on Si₀.₇₅Ge₀.₂₅(110)", "family": "junctions of silicon, germanium and tin", "design": {"substrate": "Si0.75Ge0.25", "face": "110", "first": "Si0.53125Ge0.46875", "second": "Si"}, "junction": "Si₀.₅₃₁₂₅Ge₀.₄₆₈₇₅/Si on Si₀.₇₅Ge₀.₂₅(110)", "substrate": "Si0.75Ge0.25", "face": "110", "method": "VASP. Each layer is strained to the substrate's lattice and relaxed in r²SCAN+rVV10. Its band edges are HSE06's, plus the shift that spin–orbit coupling gives the valence edge in r²SCAN. A superlattice of the two, relaxed in r²SCAN, lines them up. An alloy's conduction edge is the centre of its lowest unfolded valley. Its valence edge comes from the centre of its cell's three top levels, split again by the standard three-band formula, with its parents' calculated splitting under this strain and the cell's own strength of spin–orbit coupling.", "check_against_measurements": {"summary": "Against 19 measured junctions on (001), the barrier for holes missed by 0.10 eV on average, which passed narrowly. Most were measured by only one laboratory each, 17 have pure silicon as one side, and only three differ in tin, by up to 10%. The four barriers for electrons all join silicon to alloys with at most 35% germanium, so those in germanium-rich or tin alloys are unchecked, as are junctions of germanium with its tin alloys, the (110) face and the gaps.", "properties": {"barrier for holes": {"bar": "met", "least_change_taken_as_resolved": "0.2 eV"}, "barrier for electrons": {"bar": "missed, with only four measured junctions against the six needed, though those were 0.05 eV off on average", "least_change_taken_as_resolved": "0.2 eV"}}}, "limits": "The atoms are at rest and the interfaces abrupt. Each layer is taken as coherent and uniform, whether or not it could be grown so. This method's gaps are mostly too small, by up to about 0.3 eV in cubic III–V compounds, 0.5 in cubic II–VI ones and 0.9 in ZnO, so it can close a narrow gap that is really open. Against the centre of the top levels in cells of 256 atoms, in r²SCAN without spin–orbit coupling, an alloy's valence edge was mostly within 0.04 eV, but up to 0.12 too low in alloys of very unlike anions, whose highest, partly localised level lay up to 0.18 above it. The small cell also mixes the valleys, so the conduction edge can lie 0.3 eV above the cell's lowest level, and is then uncertain by about 0.1.", "definition": "A barrier is the step in energy that a carrier meets in passing from the first layer into the second, as the mean of the superlattice's two interfaces. For electrons it is the second layer's conduction edge less the first's, and for holes the first layer's valence edge less the second's.", "barriers_eV": {"HSE06": {"electrons": -0.213, "holes": 0.339}, "HSE06 with spin–orbit coupling": {"electrons": -0.213, "holes": 0.384}}, "alignment_as_calculated": "of type II, with electrons in the second layer and holes in the first, whose edges lie 0.67 eV apart", "first_layer": {"material": "Si0.53125Ge0.46875", "cell": "one special quasirandom structure of 32 atoms", "unstrained_a_by_Vegards_law_A": 5.534, "mean_strain_in_plane_percent": -0.87, "strain_along_growth_axis_percent": 0.22, "mean_tensile_stress_in_plane_GPa": -1.5, "mean_bond_lengths_A": {"Ge–Ge": 2.426, "Si–Ge": 2.386, "Si–Si": 2.349}, "band_gap_eV": {"HSE06": 0.93, "HSE06 with spin–orbit coupling": 0.882}, "HSE06_valleys_above_conduction_edge_eV": {"Δ": [0.09, 0.09, 0.0], "X": [0.22, 0.22, 0.09], "L": [0.66, 0.68, 0.55, 0.54], "Γ": [1.73]}, "splitting_of_top_two_valence_bands_from_its_parents_under_this_strain_eV": 0.061, "small_cells_own_highest_level_above_the_valence_edge_eV": -0.001, "structure_before_relaxing": {"cell_A": [[7.758, 0.0, 0.0], [0.0, 10.972, 0.0], [0.0, 0.0, 7.867]], "symbols": ["Ge", "Si", "Si", "Ge", "Si", "Ge", "Si", "Si", "Ge", "Si", "Ge", "Si", "Si", "Ge", "Ge", "Ge", "Ge", "Si", "Si", "Si", "Si", "Ge", "Si", "Ge", "Si", "Si", "Ge", "Ge", "Si", "Ge", "Ge", "Si"], "positions_A": [[0.0, 0.0, 0.983], [0.0, 1.372, 2.95], [1.94, 2.743, 2.95], [1.94, 4.114, 0.983], [0.0, 0.0, 4.917], [0.0, 1.372, 6.884], [1.94, 2.743, 6.884], [1.94, 4.114, 4.917], [0.0, 5.486, 0.983], [0.0, 6.858, 2.95], [1.94, 8.229, 2.95], [1.94, 9.6, 0.983], [0.0, 5.486, 4.917], [0.0, 6.858, 6.884], [1.94, 8.229, 6.884], [1.94, 9.6, 4.917], [3.879, 0.0, 0.983], [3.879, 1.372, 2.95], [5.819, 2.743, 2.95], [5.819, 4.114, 0.983], [3.879, 0.0, 4.917], [3.879, 1.372, 6.884], [5.819, 2.743, 6.884], [5.819, 4.114, 4.917], [3.879, 5.486, 0.983], [3.879, 6.858, 2.95], [5.819, 8.229, 2.95], [5.819, 9.6, 0.983], [3.879, 5.486, 4.917], [3.879, 6.858, 6.884], [5.819, 8.229, 6.884], [5.819, 9.6, 4.917]]}, "structure_after_relaxing": {"cell_A": [[7.758, 0.0, 0.0], [0.0, 10.972, 0.0], [0.0, 0.0, 7.844]], "symbols": ["Ge", "Si", "Si", "Ge", "Si", "Ge", "Si", "Si", "Ge", "Si", "Ge", "Si", "Si", "Ge", "Ge", "Ge", "Ge", "Si", "Si", "Si", "Si", "Ge", "Si", "Ge", "Si", "Si", "Ge", "Ge", "Si", "Ge", "Ge", "Si"], "positions_A": [[0.03, 0.027, 1.011], [-0.001, 1.399, 2.967], [1.942, 2.727, 2.981], [1.965, 4.077, 0.995], [-0.028, 0.027, 4.873], [-0.001, 1.4, 6.837], [1.943, 2.778, 6.826], [1.941, 4.11, 4.888], [-0.03, 5.468, 1.01], [0.001, 6.827, 2.969], [1.944, 8.199, 2.922], [1.94, 9.597, 0.996], [0.028, 5.468, 4.873], [0.001, 6.829, 6.833], [1.945, 8.257, 6.881], [1.943, 9.644, 4.885], [3.85, 0.027, 1.011], [3.879, 1.394, 2.97], [5.815, 2.727, 2.926], [5.794, 4.078, 0.995], [3.906, 0.026, 4.872], [3.879, 1.394, 6.833], [5.814, 2.778, 6.88], [5.818, 4.111, 4.889], [3.906, 5.466, 1.01], [3.88, 6.806, 2.946], [5.816, 8.199, 2.983], [5.819, 9.594, 0.995], [3.852, 5.468, 4.874], [3.879, 6.805, 6.86], [5.814, 8.256, 6.82], [5.815, 9.644, 4.884]]}}, "second_layer": {"material": "Si", "cell": "four atoms", "unstrained_a_by_Vegards_law_A": 5.432, "mean_strain_in_plane_percent": 0.99, "strain_along_growth_axis_percent": -0.47, "mean_tensile_stress_in_plane_GPa": 2.2, "mean_bond_lengths_A": {"Si–Si": 2.364}, "band_gap_eV": {"HSE06": 1.056, "HSE06 with spin–orbit coupling": 1.052}, "HSE06_valleys_above_conduction_edge_eV": {"Δ": [-0.0, -0.0, 0.05], "X": [0.15, 0.15, 0.1], "L": [0.95, 0.95, 1.1, 1.1], "Γ": [2.07]}, "r2SCAN_splitting_of_top_two_valence_bands_eV": 0.118, "structure_before_relaxing": {"cell_A": [[3.879, 0.0, 0.0], [0.0, 5.486, 0.0], [0.0, 0.0, 3.818]], "symbols": ["Si", "Si", "Si", "Si"], "positions_A": [[0.0, 0.0, 0.955], [0.0, 1.372, 2.864], [1.94, 2.743, 2.864], [1.94, 4.114, 0.955]]}, "structure_after_relaxing": {"cell_A": [[3.879, 0.0, 0.0], [0.0, 5.486, 0.0], [0.0, 0.0, 3.823]], "symbols": ["Si", "Si", "Si", "Si"], "positions_A": [[0.0, -0.005, 0.956], [-0.0, 1.376, 2.867], [1.94, 2.738, 2.867], [1.94, 4.119, 0.956]]}}, "superlattice_before_relaxing": {"cell_A": [[7.758, 0.0, 0.0], [0.0, 10.972, 0.0], [0.0, 0.0, 30.979]], "symbols": ["Ge", "Si", "Si", "Ge", "Si", "Ge", "Si", "Si", "Ge", "Si", "Ge", "Si", "Si", "Ge", "Ge", "Ge", "Ge", "Si", "Si", "Si", "Si", "Ge", "Si", "Ge", "Si", "Si", "Ge", "Ge", "Si", "Ge", "Ge", "Si", "Ge", "Si", "Si", "Ge", "Si", "Ge", "Si", "Si", "Ge", "Si", "Ge", "Si", "Si", "Ge", "Ge", "Ge", "Ge", "Si", "Si", "Si", "Si", "Ge", "Si", "Ge", "Si", "Si", "Ge", "Ge", "Si", "Ge", "Ge", "Si", "Si", "Si", "Si", "Si", "Si", "Si", "Si", "Si", "Si", "Si", "Si", "Si", "Si", "Si", "Si", "Si", "Si", "Si", "Si", "Si", "Si", "Si", "Si", "Si", "Si", "Si", "Si", "Si", "Si", "Si", "Si", "Si", "Si", "Si", "Si", "Si", "Si", "Si", "Si", "Si", "Si", "Si", "Si", "Si", "Si", "Si", "Si", "Si", "Si", "Si", "Si", "Si", "Si", "Si", "Si", "Si", "Si", "Si", "Si", "Si", "Si", "Si", "Si", "Si"], "positions_A": [[0.03, 0.027, 1.011], [7.757, 1.399, 2.967], [1.942, 2.727, 2.981], [1.965, 4.077, 0.995], [7.731, 0.027, 4.873], [7.757, 1.4, 6.837], [1.943, 2.778, 6.826], [1.941, 4.11, 4.888], [7.729, 5.468, 1.01], [0.001, 6.827, 2.969], [1.944, 8.199, 2.922], [1.94, 9.597, 0.996], [0.028, 5.468, 4.873], [0.001, 6.829, 6.833], [1.945, 8.257, 6.881], [1.943, 9.644, 4.885], [3.85, 0.027, 1.011], [3.879, 1.394, 2.97], [5.815, 2.727, 2.926], [5.794, 4.078, 0.995], [3.906, 0.026, 4.872], [3.879, 1.394, 6.833], [5.814, 2.778, 6.88], [5.818, 4.111, 4.889], [3.906, 5.466, 1.01], [3.88, 6.806, 2.946], [5.816, 8.199, 2.983], [5.819, 9.594, 0.995], [3.852, 5.468, 4.874], [3.879, 6.805, 6.86], [5.814, 8.256, 6.82], [5.815, 9.644, 4.884], [0.03, 0.027, 8.854], [7.757, 1.399, 10.81], [1.942, 2.727, 10.824], [1.965, 4.077, 8.838], [7.731, 0.027, 12.717], [7.757, 1.4, 14.68], [1.943, 2.778, 14.669], [1.941, 4.11, 12.732], [7.729, 5.468, 8.853], [0.001, 6.827, 10.813], [1.944, 8.199, 10.766], [1.94, 9.597, 8.84], [0.028, 5.468, 12.717], [0.001, 6.829, 14.676], [1.945, 8.257, 14.725], [1.943, 9.644, 12.729], [3.85, 0.027, 8.854], [3.879, 1.394, 10.814], [5.815, 2.727, 10.77], [5.794, 4.078, 8.839], [3.906, 0.026, 12.716], [3.879, 1.394, 14.676], [5.814, 2.778, 14.724], [5.818, 4.111, 12.733], [3.906, 5.466, 8.853], [3.88, 6.806, 10.789], [5.816, 8.199, 10.827], [5.819, 9.594, 8.838], [3.852, 5.468, 12.718], [3.879, 6.805, 14.703], [5.814, 8.256, 14.664], [5.815, 9.644, 12.728], [0.0, 10.967, 16.643], [0.0, 1.376, 18.554], [1.94, 2.738, 18.554], [1.94, 4.119, 16.643], [0.0, 10.967, 20.466], [0.0, 1.376, 22.377], [1.94, 2.738, 22.377], [1.94, 4.119, 20.466], [0.0, 10.967, 24.289], [0.0, 1.376, 26.2], [1.94, 2.738, 26.2], [1.94, 4.119, 24.289], [0.0, 10.967, 28.112], [0.0, 1.376, 30.023], [1.94, 2.738, 30.023], [1.94, 4.119, 28.112], [0.0, 5.481, 16.643], [0.0, 6.862, 18.554], [1.94, 8.224, 18.554], [1.94, 9.605, 16.643], [0.0, 5.481, 20.466], [0.0, 6.862, 22.377], [1.94, 8.224, 22.377], [1.94, 9.605, 20.466], [0.0, 5.481, 24.289], [0.0, 6.862, 26.2], [1.94, 8.224, 26.2], [1.94, 9.605, 24.289], [0.0, 5.481, 28.112], [0.0, 6.862, 30.023], [1.94, 8.224, 30.023], [1.94, 9.605, 28.112], [3.879, 10.967, 16.643], [3.879, 1.376, 18.554], [5.819, 2.738, 18.554], [5.819, 4.119, 16.643], [3.879, 10.967, 20.466], [3.879, 1.376, 22.377], [5.819, 2.738, 22.377], [5.819, 4.119, 20.466], [3.879, 10.967, 24.289], [3.879, 1.376, 26.2], [5.819, 2.738, 26.2], [5.819, 4.119, 24.289], [3.879, 10.967, 28.112], [3.879, 1.376, 30.023], [5.819, 2.738, 30.023], [5.819, 4.119, 28.112], [3.879, 5.481, 16.643], [3.879, 6.862, 18.554], [5.819, 8.224, 18.554], [5.819, 9.605, 16.643], [3.879, 5.481, 20.466], [3.879, 6.862, 22.377], [5.819, 8.224, 22.377], [5.819, 9.605, 20.466], [3.879, 5.481, 24.289], [3.879, 6.862, 26.2], [5.819, 8.224, 26.2], [5.819, 9.605, 24.289], [3.879, 5.481, 28.112], [3.879, 6.862, 30.023], [5.819, 8.224, 30.023], [5.819, 9.605, 28.112]]}, "superlattice_after_relaxing": {"cell_A": [[7.758, 0.0, 0.0], [0.0, 10.972, 0.0], [0.0, 0.0, 30.979]], "symbols": ["Ge", "Si", "Si", "Ge", "Si", "Ge", "Si", "Si", "Ge", "Si", "Ge", "Si", "Si", "Ge", "Ge", "Ge", "Ge", "Si", "Si", "Si", "Si", "Ge", "Si", "Ge", "Si", "Si", "Ge", "Ge", "Si", "Ge", "Ge", "Si", "Ge", "Si", "Si", "Ge", "Si", "Ge", "Si", "Si", "Ge", "Si", "Ge", "Si", "Si", "Ge", "Ge", "Ge", "Ge", "Si", "Si", "Si", "Si", "Ge", "Si", "Ge", "Si", "Si", "Ge", "Ge", "Si", "Ge", "Ge", "Si", "Si", "Si", "Si", "Si", "Si", "Si", "Si", "Si", "Si", "Si", "Si", "Si", "Si", "Si", "Si", "Si", "Si", "Si", "Si", "Si", "Si", "Si", "Si", "Si", "Si", "Si", "Si", "Si", "Si", "Si", "Si", "Si", "Si", "Si", "Si", "Si", "Si", "Si", "Si", "Si", "Si", "Si", "Si", "Si", "Si", "Si", "Si", "Si", "Si", "Si", "Si", "Si", "Si", "Si", "Si", "Si", "Si", "Si", "Si", "Si", "Si", "Si", "Si", "Si"], "positions_A": [[0.03, 0.025, 0.986], [7.757, 1.394, 2.953], [1.943, 2.727, 2.979], [1.966, 4.083, 0.998], [7.73, 0.031, 4.866], [7.757, 1.401, 6.833], [1.943, 2.778, 6.828], [1.941, 4.106, 4.889], [7.729, 5.486, 0.989], [0.001, 6.826, 2.965], [1.943, 8.202, 2.906], [1.939, 9.575, 0.954], [0.029, 5.465, 4.868], [0.001, 6.827, 6.828], [1.945, 8.259, 6.872], [1.943, 9.647, 4.872], [3.85, 0.024, 0.984], [3.879, 1.388, 2.955], [5.814, 2.729, 2.916], [5.793, 4.083, 0.986], [3.907, 0.03, 4.865], [3.879, 1.394, 6.83], [5.814, 2.778, 6.876], [5.818, 4.107, 4.883], [3.906, 5.485, 0.994], [3.88, 6.806, 2.943], [5.815, 8.202, 2.976], [5.819, 9.575, 0.965], [3.851, 5.466, 4.869], [3.879, 6.805, 6.853], [5.814, 8.258, 6.816], [5.815, 9.647, 4.878], [0.03, 0.028, 8.854], [7.757, 1.403, 10.81], [1.943, 2.73, 10.827], [1.966, 4.079, 8.84], [7.731, 0.034, 12.717], [7.758, 1.381, 14.703], [1.939, 2.784, 14.694], [1.94, 4.105, 12.741], [7.728, 5.469, 8.853], [0.001, 6.826, 10.816], [1.944, 8.199, 10.764], [1.94, 9.596, 8.835], [0.027, 5.469, 12.722], [-0.0, 6.822, 14.693], [1.939, 8.266, 14.727], [1.941, 9.648, 12.726], [3.849, 0.027, 8.856], [3.879, 1.395, 10.817], [5.814, 2.729, 10.764], [5.793, 4.079, 8.834], [3.906, 0.034, 12.725], [3.88, 1.383, 14.707], [5.82, 2.774, 14.721], [5.819, 4.106, 12.728], [3.907, 5.468, 8.847], [3.879, 6.804, 10.784], [5.815, 8.199, 10.835], [5.819, 9.593, 8.842], [3.853, 5.469, 12.712], [3.88, 6.823, 14.685], [5.819, 8.28, 14.698], [5.817, 9.646, 12.739], [0.001, 10.971, 16.668], [0.0, 1.382, 18.568], [1.94, 2.737, 18.554], [1.939, 4.114, 16.639], [0.0, 10.964, 20.472], [0.0, 1.376, 22.38], [1.94, 2.738, 22.374], [1.94, 4.123, 20.463], [-0.0, 10.967, 24.29], [0.0, 1.373, 26.203], [1.939, 2.735, 26.199], [1.94, 4.117, 24.288], [-0.001, 10.962, 28.114], [0.0, 1.396, 30.004], [1.943, 2.731, 29.997], [1.94, 4.125, 28.104], [-0.001, 5.463, 16.663], [0.0, 6.862, 18.557], [1.94, 8.22, 18.568], [1.94, 9.628, 16.686], [-0.0, 5.483, 20.469], [0.0, 6.862, 22.381], [1.94, 8.223, 22.386], [1.94, 9.602, 20.477], [0.0, 5.479, 24.29], [0.0, 6.863, 26.199], [1.939, 8.224, 26.203], [1.94, 9.606, 24.294], [0.001, 5.48, 28.107], [0.0, 6.868, 30.008], [1.944, 8.215, 30.021], [1.941, 9.603, 28.115], [3.879, 10.971, 16.67], [3.879, 1.382, 18.569], [5.819, 2.736, 18.563], [5.819, 4.115, 16.652], [3.879, 10.964, 20.472], [3.879, 1.376, 22.379], [5.819, 2.738, 22.38], [5.819, 4.122, 20.47], [3.879, 10.968, 24.289], [3.879, 1.376, 26.199], [5.819, 2.736, 26.207], [5.819, 4.117, 24.294], [3.88, 10.961, 28.105], [3.878, 1.388, 29.995], [5.814, 2.742, 30.026], [5.818, 4.124, 28.116], [3.88, 5.463, 16.657], [3.879, 6.862, 18.555], [5.819, 8.221, 18.56], [5.819, 9.626, 16.673], [3.879, 5.483, 20.469], [3.879, 6.861, 22.383], [5.819, 8.223, 22.38], [5.819, 9.603, 20.47], [3.879, 5.479, 24.295], [3.879, 6.864, 26.206], [5.819, 8.224, 26.195], [5.819, 9.606, 24.287], [3.878, 5.479, 28.117], [3.88, 6.846, 30.04], [5.815, 8.202, 29.992], [5.817, 9.603, 28.103]]}, "run_times": ["r²SCAN+rVV10 relaxation of a strained layer in VASP, 2 runs (4 to 32 atoms): 63 to 1,493 s each on 16 vCPUs (AMD EPYC).", "r²SCAN and HSE06 levels of a strained layer in VASP, 2 runs (4 to 32 atoms): 29 to 1,756 s each on 16 vCPUs (AMD EPYC).", "r²SCAN levels of a strained layer, without and with spin–orbit coupling, in VASP, 2 runs (4 to 32 atoms): 26 to 733 s each on 16 vCPUs (AMD EPYC).", "r²SCAN relaxation of the superlattice in VASP (128 atoms): 543 s on 60 vCPUs (Intel Xeon)."]}